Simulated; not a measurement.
{"formula": "MgHfIr2", "space_group": "P4/mmm", "property": "optical response and colour of a metal", "method": {"name": "r²SCAN", "program": "dft", "known_error": "In our tests on 21 metals, its reflectance near 633 nm missed the measured one by 4 percentage points in the median, but by 19 to 28 in copper, TiN and AuAl₂, and in an earlier test by 38 in VN."}, "notes": ["The spectrum is that of independent particles, without local fields or spin–orbit coupling. The free electrons' damping isn't calculated, but taken as 0.1 eV. The transitions between bands are smeared by 0.1 eV, and their lifetimes, which would smooth peaks and dips, are left out.", "A reflectance is a flat surface's at normal incidence, and the colour is that of its mirror reflection in daylight. They and ε are means over polarisations. The film is free-standing and has that mean ε, and the sunlight is AM1.5G. The sphere is far smaller than the wavelength, and a value for a range is a mean over photon energy.", "The lowest plasmon is taken as the first energy at which ε₁ rises through zero with an ε₂ under 2, or under 5 if that zero is sharp. The strongest peak of energy loss can lie far higher. Over 8 eV ε₁ often grazes zero, so the plasmon can be many eV wide, and another zero could have counted. Its energy hasn't been tested against measurement."], "values": {"unscreened_plasma_energy_of_free_electrons_eV": 3.13, "least_unscreened_plasma_energy_over_polarisations_eV": 0.9, "polarisation_of_plasmon_and_onset": "across c", "lowest_plasmon_eV": 16.85, "interband_onset_eV": null, "reflectance_percent": {"450 nm": 45, "550 nm": 56, "633 nm": 62, "650 nm": 62}, "permittivity_at_633_nm": {"ε1": -5.9, "ε2": 25}, "interband_ε2": {"0.5 eV": 60, "0.75 eV": 41, "1 eV": 35, "1.25 eV": 32, "1.5 eV": 31, "2 eV": 23, "3 eV": 9.4, "5 eV": 13}, "plasmonic_quality_−ε1/ε2_at_633_nm": 0.23, "colour_CIELAB": {"L*": 80, "a*": 0, "b*": 11, "C*": 11}, "sunlight_absorbed_by_an_opaque_piece_percent": 42, "daylight_through_a_10_nm_film_percent": 24, "width_of_hyperbolic_range_eV": 0.0, "absorption_of_a_small_sphere_in_water_um2_per_um3": {"400 to 700 nm": 18, "700 to 1350 nm": 4.5}, "mean_interband_ε2_from_800_to_2500_nm": 37}, "structure": {"cell": {"a": 3.219, "c": 6.212}, "sites": [["Mg", "1a", 0, 0, 0], ["Hf", "1b", 0, 0, 0.5], ["Ir", "2h", 0.5, 0.5, 0.2491]], "relaxed_in": "r²SCAN", "starting_structure": "a calculated one from the Open Quantum Materials Database"}, "ground_state": {"method": "r²SCAN", "program": "dft", "energy_above_hull_meV_per_atom": 35, "magnetic_order": "none"}, "notes_on_the_results": {"notes": ["The free electrons' plasma energy is 3.13 eV (3.8 across c and 0.9 along c). The plasmon is given for light polarised across c, where the crystal conducts best. That polarisation's ε₁ first rises through zero at 1.40 eV, but with an ε₂ of 22 that is too damped to count as a plasmon. The lowest zero that is sharp, or has little loss, is the plasmon at 16.85 eV.", "Up to 8 eV, the mean ε₂ of the transitions between bands has a local peak of 14 at 5.2 eV. For light polarised across c, the ε₂ of the transitions between bands is already over 1 at 0.3 eV, the lowest energy that is looked at, so no onset is given. A clear window, in which it stays under 1 just above the plasmon, is looked for only where the plasmon lies under 5 eV.", "At 633 nm, depending on the polarisation, it reflects 61% across c and 63% along c, a contrast of 2 points.", "Between 0.5 and 5 eV, a small sphere of it in water absorbs with its most prominent peak at 2.97 eV, where its cross-section for each volume is 27 μm² per μm³ and ε is −0.10 + 9.4i for the polarisation that absorbs most. By 5 eV that cross-section has risen further, to 34. The sphere's plasmon needs ε₁ near −3.5 and a small ε₂.", "From 0.3 eV, the lowest energy that is looked at, to 1.39 eV, ε₁ is negative for one polarisation and positive for another, and that is the widest of several such stretches. But to count as hyperbolic it has to be larger in size than ε₂ in both, and no such range is 0.05 eV wide. Within that stretch it comes nearest at 0.56 eV, where ε is −48 + 74i across c and 50 + 27i along c.", "The remaining notes are on the crystal's structure and ground state.", "The crystal lies 35 meV per atom above another structure of this formula, one from the Materials Project in space group Fm-3m."]}, "run_times": {"this_property": ["r²SCAN single point with independent-particle optics (4 atoms, 968 k-points, 484-point k-mesh for the optics, 72 bands, k·p interpolation between the k-points): 32 s on 4 vCPUs (AMD EPYC)."]}}